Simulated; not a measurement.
{"series": "Core levels after adsorption of OHx on Ir(111), with a quarter layer of O in fcc hollows (2×2)", "what_changes": "the number of H", "about": "These values are gathered from the members' own records, and the series may have further members that aren't given here. A pair of members is compared in the methods that have both. The methods disagree on it if two put it in opposite orders, each by more than any stated margin, and it's otherwise too close to tell if one is within that margin. Signs are counted likewise. A percentage is null where the mean size is within the margin. Agreement between methods doesn't show that they're right.", "quantities": [{"quantity": "O 1s binding energy from the Fermi level, in eV", "methods_and_checks": ["Plane-wave PAW DFT in VASP 6.6.1, as the difference of total energies with and without a core hole, corrected on a surface for the hole's periodic images. Each functional takes the same structure, which r²SCAN+rVV10 in our DFT code relaxed, mostly from a learned potential's proposal. Each element's binding energies are tied to one measured line, so the functionals' agreement on their size shows little, and it's their changes between members that test them. The runs have a frozen core, and on our test molecules r²SCAN's 2p shifts of Al, Si, P and S were on average 6 to 7% larger than all-electron PySCF's, by up to 0.6 eV, and some metals' were off by as large a share or more. A small shift whose initial- and final-state parts nearly cancel can be off by a larger one. A member with unlike atoms of an element gives the sort that its note names. Unless the quantity names an element, that atom can be of another element from one member to the next, as the one that binds comes first. Outside metals each face has its own zero, its vacuum level, so a change of binding energy between faces includes that of their potentials, and spectra wouldn't show it as it stands. Members can differ in their site and coverage, and their own records have the known errors."], "members": [{"member": "O", "note": "1s of O, bonded to 3 Ir of the surface", "r²SCAN": 530.07, "RPBE": 530.23, "PBEsol": 530.44}, {"member": "OH", "note": "1s of O in OH, bonded to H, and to Ir of the surface", "r²SCAN": 529.43, "RPBE": 529.58, "PBEsol": 529.66}, {"member": "H2O", "note": "1s of O in H2O, bonded to 2 H, and to Ir of the surface", "r²SCAN": 533.49, "RPBE": 533.48, "PBEsol": 533.42}], "agreement": {"margin": 0.1, "all methods": {"on_each_member's_sign": {"agree": 3, "disagree": 0}, "on_each_pair's_order": {"agree": 3, "disagree": 0}}, "RPBE against r²SCAN": {"on_each_member's_sign": {"agree": 3, "disagree": 0}, "on_each_pair's_order": {"agree": 3, "disagree": 0}, "mean_difference": 0.1, "mean_absolute_difference_as_percent_of_the_mean_size": 0.0, "mean_absolute_difference_in_changes_between_members_as_percent_of_their_mean_size": 4.2}, "PBEsol against r²SCAN": {"on_each_member's_sign": {"agree": 3, "disagree": 0}, "on_each_pair's_order": {"agree": 3, "disagree": 0}, "mean_difference": 0.177, "mean_absolute_difference_as_percent_of_the_mean_size": 0.0, "mean_absolute_difference_in_changes_between_members_as_percent_of_their_mean_size": 10.8}}}, {"quantity": "shift from the substrate's own line, of a surface atom that the species has changed, in eV", "methods_and_checks": ["Plane-wave PAW DFT in VASP 6.6.1, as the difference of total energies with and without a core hole, corrected on a surface for the hole's periodic images. Each functional takes the same structure, which r²SCAN+rVV10 in our DFT code relaxed, mostly from a learned potential's proposal. Each element's binding energies are tied to one measured line, so the functionals' agreement on their size shows little, and it's their changes between members that test them. The runs have a frozen core, and on our test molecules r²SCAN's 2p shifts of Al, Si, P and S were on average 6 to 7% larger than all-electron PySCF's, by up to 0.6 eV, and some metals' were off by as large a share or more. A small shift whose initial- and final-state parts nearly cancel can be off by a larger one. A member with unlike atoms of an element gives the sort that its note names. Unless the quantity names an element, that atom can be of another element from one member to the next, as the one that binds comes first. Outside metals each face has its own zero, its vacuum level, so a change of binding energy between faces includes that of their potentials, and spectra wouldn't show it as it stands. Members can differ in their site and coverage, and their own records have the known errors."], "members": [{"member": "O", "note": "4f7/2 of surface Ir bonded to 9 Ir, and to O of the species", "r²SCAN": -0.34, "RPBE": -0.32, "PBEsol": -0.31}, {"member": "OH", "note": "4f7/2 of surface Ir bonded to 9 Ir, and to O of the species", "r²SCAN": -0.02, "RPBE": -0.01, "PBEsol": 0.0}, {"member": "H2O", "note": "4f7/2 of surface Ir bonded to 9 Ir, and to O of the species", "r²SCAN": -0.36, "RPBE": -0.37, "PBEsol": -0.34}], "agreement": {"margin": 0.1, "all methods": {"on_each_member's_sign": {"agree": 2, "disagree": 0, "too_close_to_tell": 1}, "on_each_pair's_order": {"agree": 2, "disagree": 0, "too_close_to_tell": 1}}, "RPBE against r²SCAN": {"on_each_member's_sign": {"agree": 2, "disagree": 0, "too_close_to_tell": 1}, "on_each_pair's_order": {"agree": 2, "disagree": 0, "too_close_to_tell": 1}, "mean_difference": 0.00667, "mean_absolute_difference_as_percent_of_the_mean_size": 5.6, "mean_absolute_difference_in_changes_between_members_as_percent_of_their_mean_size": 8.8}, "PBEsol against r²SCAN": {"on_each_member's_sign": {"agree": 2, "disagree": 0, "too_close_to_tell": 1}, "on_each_pair's_order": {"agree": 2, "disagree": 0, "too_close_to_tell": 1}, "mean_difference": 0.0233, "mean_absolute_difference_as_percent_of_the_mean_size": 9.7, "mean_absolute_difference_in_changes_between_members_as_percent_of_their_mean_size": 2.9}}}]}